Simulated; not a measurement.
{"formula": "C17H16N4O2", "space_group": "P-1", "property": "electric field gradients and quadrupole couplings", "method": {"name": "r²SCAN+rVV10", "program": "dft", "known_error": "In our tests on 74 crystals, 83 quadrupole couplings of various elements lay typically 10% from the measured ones, and within 25% four times in five, though small ones can be far off."}, "notes": ["The gradients are for atoms at rest. Vzz is the tensor's principal value of largest size. A coupling is the size of eQVzz/h, for the isotope's tabulated quadrupole moment Q (Stone, IAEA, INDC(NDS)-0833, 2021). A site's number counts its element's sites in the structure's order.", "Our tests had no ²H, and no ¹⁴N in a molecule. Where water or a CH₃, NH₃ or NH₄ group turns, a measured coupling is an average, and can be far smaller.", "The remaining notes are on the crystal's structure and ground state.", "In a crystal of molecules, the gap in r²SCAN+rVV10 was typically 35 to 45% narrower than by G₀W₀ in our tests."], "caution": "Some of these results are doubtful; see the notes after them.", "values": {"sites": {"C1": {"Vzz_1e21_V_per_m2": 3.03, "asymmetry": 0.15}, "C2": {"Vzz_1e21_V_per_m2": 3.18, "asymmetry": 0.04}, "C3": {"Vzz_1e21_V_per_m2": -2.34, "asymmetry": 0.96}, "C4": {"Vzz_1e21_V_per_m2": 2.94, "asymmetry": 0.11}, "C5": {"Vzz_1e21_V_per_m2": 2.97, "asymmetry": 0.1}, "C6": {"Vzz_1e21_V_per_m2": 2.62, "asymmetry": 0.19}, "C7": {"Vzz_1e21_V_per_m2": 2.66, "asymmetry": 0.13}, "C8": {"Vzz_1e21_V_per_m2": -2.39, "asymmetry": 0.91}, "C9": {"Vzz_1e21_V_per_m2": 3.0, "asymmetry": 0.18}, "C10": {"Vzz_1e21_V_per_m2": 2.91, "asymmetry": 0.14}, "C11": {"Vzz_1e21_V_per_m2": 2.63, "asymmetry": 0.51}, "C12": {"Vzz_1e21_V_per_m2": 4.91, "asymmetry": 0.16}, "C13": {"Vzz_1e21_V_per_m2": 2.42, "asymmetry": 0.54}, "C14": {"Vzz_1e21_V_per_m2": 2.99, "asymmetry": 0.12}, "C15": {"Vzz_1e21_V_per_m2": 3.18, "asymmetry": 0.07}, "C16": {"Vzz_1e21_V_per_m2": 3.04, "asymmetry": 0.14}, "C17": {"Vzz_1e21_V_per_m2": 4.72, "asymmetry": 0.13}, "H1": {"Vzz_1e21_V_per_m2": 2.89, "asymmetry": 0.07, "isotope": "2H", "quadrupole_coupling_size_MHz": 0.2, "highest_NQR_line_MHz": 0.153}, "H2": {"Vzz_1e21_V_per_m2": 2.82, "asymmetry": 0.05, "isotope": "2H", "quadrupole_coupling_size_MHz": 0.195, "highest_NQR_line_MHz": 0.149}, "H3": {"Vzz_1e21_V_per_m2": 2.87, "asymmetry": 0.06, "isotope": "2H", "quadrupole_coupling_size_MHz": 0.198, "highest_NQR_line_MHz": 0.152}, "H4": {"Vzz_1e21_V_per_m2": 2.86, "asymmetry": 0.06, "isotope": "2H", "quadrupole_coupling_size_MHz": 0.197, "highest_NQR_line_MHz": 0.151}, "H5": {"Vzz_1e21_V_per_m2": 2.91, "asymmetry": 0.19, "isotope": "2H", "quadrupole_coupling_size_MHz": 0.201, "highest_NQR_line_MHz": 0.16}, "H6": {"Vzz_1e21_V_per_m2": 2.87, "asymmetry": 0.07, "isotope": "2H", "quadrupole_coupling_size_MHz": 0.198, "highest_NQR_line_MHz": 0.152}, "H7": {"Vzz_1e21_V_per_m2": 2.9, "asymmetry": 0.06, "isotope": "2H", "quadrupole_coupling_size_MHz": 0.201, "highest_NQR_line_MHz": 0.153}, "H8": {"Vzz_1e21_V_per_m2": 2.88, "asymmetry": 0.06, "isotope": "2H", "quadrupole_coupling_size_MHz": 0.199, "highest_NQR_line_MHz": 0.153}, "H9": {"Vzz_1e21_V_per_m2": 2.86, "asymmetry": 0.06, "isotope": "2H", "quadrupole_coupling_size_MHz": 0.197, "highest_NQR_line_MHz": 0.151}, "H10": {"Vzz_1e21_V_per_m2": 2.68, "asymmetry": 0.09, "isotope": "2H", "quadrupole_coupling_size_MHz": 0.185, "highest_NQR_line_MHz": 0.143}, "H11": {"Vzz_1e21_V_per_m2": 2.83, "asymmetry": 0.07, "isotope": "2H", "quadrupole_coupling_size_MHz": 0.196, "highest_NQR_line_MHz": 0.15}, "H12": {"Vzz_1e21_V_per_m2": 3.76, "asymmetry": 0.16, "isotope": "2H", "quadrupole_coupling_size_MHz": 0.26, "highest_NQR_line_MHz": 0.205}, "H13": {"Vzz_1e21_V_per_m2": 2.62, "asymmetry": 0.1, "isotope": "2H", "quadrupole_coupling_size_MHz": 0.181, "highest_NQR_line_MHz": 0.14}, "H14": {"Vzz_1e21_V_per_m2": 2.65, "asymmetry": 0.09, "isotope": "2H", "quadrupole_coupling_size_MHz": 0.183, "highest_NQR_line_MHz": 0.142}, "H15": {"Vzz_1e21_V_per_m2": 2.87, "asymmetry": 0.05, "isotope": "2H", "quadrupole_coupling_size_MHz": 0.198, "highest_NQR_line_MHz": 0.152}, "H16": {"Vzz_1e21_V_per_m2": 2.69, "asymmetry": 0.07, "isotope": "2H", "quadrupole_coupling_size_MHz": 0.186, "highest_NQR_line_MHz": 0.143}, "O1": {"Vzz_1e21_V_per_m2": 16.1, "asymmetry": 0.48, "isotope": "17O", "quadrupole_coupling_size_MHz": 9.97, "highest_NQR_line_MHz": 2.87}, "O2": {"Vzz_1e21_V_per_m2": 16.6, "asymmetry": 0.57, "isotope": "17O", "quadrupole_coupling_size_MHz": 10.3, "highest_NQR_line_MHz": 2.92}, "N1": {"Vzz_1e21_V_per_m2": -5.9, "asymmetry": 0.82, "Vzz_axis": "at 57° to its shortest bond (to C)", "isotope": "14N", "quadrupole_coupling_size_MHz": 2.92, "highest_NQR_line_MHz": 2.78}, "N2": {"Vzz_1e21_V_per_m2": -6.39, "asymmetry": 0.7, "Vzz_axis": "at 55° to its shortest bond (to C)", "isotope": "14N", "quadrupole_coupling_size_MHz": 3.16, "highest_NQR_line_MHz": 2.92}, "N3": {"Vzz_1e21_V_per_m2": -6.67, "asymmetry": 0.62, "Vzz_axis": "at 55° to its shortest bond (to C)", "isotope": "14N", "quadrupole_coupling_size_MHz": 3.3, "highest_NQR_line_MHz": 2.99}, "N4": {"Vzz_1e21_V_per_m2": -7.11, "asymmetry": 0.38, "Vzz_axis": "at 84° to the line to its nearest atom, an H", "isotope": "14N", "quadrupole_coupling_size_MHz": 3.52, "highest_NQR_line_MHz": 2.97}}}, "structure": {"cell": {"a": 4.749, "b": 12.951, "c": 13.659, "alpha": 120.85, "beta": 90.42, "gamma": 91.98}, "sites": [["C", "2i", 0.0508, 0.1283, 0.3584], ["C", "2i", 0.0479, 0.3187, 0.5338], ["C", "2i", 0.0629, 0.6287, 0.8558], ["C", "2i", 0.113, 0.8281, 0.9739], ["C", "2i", 0.152, 0.2041, 0.4694], ["C", "2i", 0.1556, 0.6435, 0.5131], ["C", "2i", 0.1535, 0.8342, 0.6887], ["C", "2i", 0.2189, 0.2514, 0.1666], ["C", "2i", 0.2296, 0.2933, 0.8546], ["C", "2i", 0.2577, 0.1695, 0.7959], ["C", "2i", 0.2572, 0.7195, 0.625], ["C", "2i", 0.3471, 0.4976, 0.8841], ["C", "2i", 0.3866, 0.3651, 0.8245], ["C", "2i", 0.3953, 0.8119, 0.3227], ["C", "2i", 0.4245, 0.688, 0.264], ["C", "2i", 0.4435, 0.1166, 0.7066], ["C", "2i", 0.4744, 0.6737, 0.6718], ["H", "2i", 0.1319, 0.0393, 0.3073], ["H", "2i", 0.124, 0.3785, 0.6209], ["H", "2i", 0.0806, 0.3335, 0.9227], ["H", "2i", 0.1303, 0.1145, 0.819], ["H", "2i", 0.2128, 1.0072, 0.0726], ["H", "2i", 0.2365, 0.5543, 0.4616], ["H", "2i", 0.23, 0.8937, 0.7758], ["H", "2i", 0.312, 0.1752, 0.506], ["H", "2i", 0.2467, 0.8521, 0.3911], ["H", "2i", 0.2785, 0.534, 0.9715], ["H", "2i", 0.3001, 0.6319, 0.2866], ["H", "2i", 0.426, 0.9091, 0.0914], ["H", "2i", 0.3463, 0.3589, 0.3845], ["H", "2i", 0.3872, 0.5992, 0.6801], ["H", "2i", 0.4599, 0.0196, 0.6595], ["H", "2i", 0.5375, 0.5478, 0.8855], ["O", "2i", 0.1273, 0.5158, 0.8203], ["O", "2i", 0.4263, 0.2295, 0.2186], ["N", "2i", 0.1055, 0.1525, 0.0769], ["N", "2i", 0.1454, 0.3639, 0.2069], ["N", "2i", 0.2017, 0.718, 0.9444], ["N", "2i", 0.2484, 0.9239, 0.0605]], "relaxed_in": "r²SCAN+rVV10", "starting_structure": "a measured one from the Crystallography Open Database"}, "ground_state": {"method": "r²SCAN+rVV10", "program": "dft", "energy_above_hull_meV_per_atom": 191, "magnetic_order": "none"}, "notes_on_the_results": {"notes": ["By Löwdin's projections, N2's p orbital along the axis of Vzz holds 1.57 electrons, and the two across it 1.22 each on average; N3's p orbital along the axis of Vzz holds 1.58 electrons, and the two across it 1.22 each on average; N4's p orbital along the axis of Vzz holds 1.65 electrons, and the two across it 1.28 each on average. These counts move charge from anions to cations, so they compare only between sites with like neighbours, and to about 0.03 electron. In our tests such counts followed large changes of a gradient, but not always those of about 10%.", "Where the asymmetry is near 1, Vzz's sign and axis say little.", "The remaining notes are on the crystal's structure and ground state.", "Its volume ends 11% smaller and its cell's a ends 9% shorter than in the measured structure from which it began. The calculation leaves out thermal and zero-point expansion."]}, "run_times": {"this_property": ["r²SCAN+rVV10 single point with electric field gradients (78 atoms, 60 k-points): 37 s on 16 vCPUs (AMD EPYC).", "r²SCAN+rVV10 single point (78 atoms, 60 k-points): 55 s on 16 vCPUs (AMD EPYC).", "Together these used 25 vCPU-minutes."]}}